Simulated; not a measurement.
{"formula": "CsRbPbCl4", "space_group": "I4mm", "property": "relaxed structure and formation energy", "method": {"name": "r²SCAN+rVV10", "program": "dft"}, "notes": ["A learned potential took the relaxation's first steps, and DFT finished it. No distortion of lower symmetry was looked for, except any that an order of spins or orbitals brings, so the crystal may be unstable against one.", "The values with spin–orbit coupling rest on a further run, with no atom moved. All the others leave it out. In our tests on four compounds of Pb, formation energies lay 0.12 eV per atom below measured enthalpies on average without the coupling, and 0.03 below with it.", "The hull is built from a list of measured and predicted phases of these elements, in the same method. Most of those were relaxed by a learned potential and then loosely by DFT, which in a few left the potential's cell as it was.", "Without spin–orbit coupling, which lowers free atoms of Tl, Pb, Bi and Po, the cohesive energy is too high.", "A label such as Cl1 counts that element's sites, in the structure's order.", "The formation energy is relative to bcc Cs, bcc Rb, fcc Pb and Cl₂ molecules.", "Our list of phases has no other structure of this formula, so none was compared.", "Without spin–orbit coupling, the gap in r²SCAN+rVV10 of a halide of Tl or Pb is typically about 10% too narrow.", "With spin–orbit coupling a gap in r²SCAN+rVV10 is usually too narrow, so it needn't be nearer the real one than the gap without."], "values": {"formation_energy_eV_per_atom": -1.911, "energy_above_hull_meV_per_atom": 57, "cohesive_energy_eV_per_atom": 3.33, "band_gap_eV": 2.94, "gap_is_direct": true, "least_direct_gap_eV": 2.94, "density_g_per_cm3": 3.59, "volume_Å3_per_atom": 37.44, "magnetic_order": "none", "formation_energy_with_spin_orbit_eV_per_atom": -1.869, "band_gap_with_spin_orbit_eV": 2.03, "least_direct_gap_with_spin_orbit_eV": 2.03, "dimensions_of_bonding": 3, "is_polar": true, "nearest_neighbours_Å": {"Pb–Cl": 2.79, "Rb–Cl": 3.2, "Cs–Cl": 3.3}, "neighbours": {"Cs": "9 Cl (1 at 3.30, 4 at 3.72 and 4 at 3.98 Å)", "Rb": "9 Cl (1 at 3.20, 4 at 3.56 and 4 at 3.97 Å)", "Pb": "6 Cl (4 at 2.79, 1 at 2.80 and 1 at 2.89 Å) [PbCl₆ octahedron]", "Cl1": "1 Pb at 2.89 Å, 1 Rb at 3.20 Å and 4 Cs at 3.98 Å", "Cl2": "1 Pb at 2.80 Å, 1 Cs at 3.30 Å and 4 Rb at 3.97 Å", "Cl3": "2 Pb at 2.79 Å (174° apart), 2 Rb at 3.56 Å and 2 Cs at 3.72 Å"}, "lowest_mixture_of_other_formulas": [{"formula": "Rb3PbCl5", "space_group": "Pnma", "share_of_atoms": 0.429, "formation_energy_eV_per_atom": -2.031, "structure_is_from": "the Materials Project"}, {"formula": "Cs4PbCl6", "space_group": "R-3c", "share_of_atoms": 0.299, "formation_energy_eV_per_atom": -2.113, "structure_is_from": "the Materials Project"}, {"formula": "CsPb2Cl5", "space_group": "I4/mcm", "share_of_atoms": 0.272, "formation_energy_eV_per_atom": -1.71, "structure_is_from": "the Materials Project"}], "energy_above_that_mixture_meV_per_atom": 57}, "structure": {"cell": {"a": 5.574, "c": 16.872}, "sites": [["Cs", "2a", 0, 0, 0], ["Rb", "2a", 0, 0, 0.2771], ["Pb", "2a", 0, 0, 0.6382], ["Cl", "2a", 0, 0, 0.4667], ["Cl", "2a", 0, 0, 0.8042], ["Cl", "4b", 0, 0.5, 0.1462]], "relaxed_in": "r²SCAN+rVV10", "before_relaxation": {"source": "a calculated one from the Alexandria database", "space_group": "I4mm", "cell": {"a": 5.692, "c": 17.192}, "sites": [["Cs", "2a", 0, 0, 0], ["Rb", "2a", 0, 0, 0.2816], ["Pb", "2a", 0, 0, 0.6411], ["Cl", "2a", 0, 0, 0.4708], ["Cl", "2a", 0, 0, 0.8058], ["Cl", "4b", 0, 0.5, 0.1469]]}}, "notes_on_the_results": {"notes": ["Through its 6 Cl, Pb shares corners with 4 Pb (Pb–Cl–Pb 174°). That count leaves out Cs and Rb.", "No moments survive from a start with parallel spins.", "The band gap is direct, at the zone-boundary point k = (0.5, 0.5, 0). Here k is in the reciprocal axes of the conventional cell."], "on_the_method": {"known_error": "On compounds with a large volume per atom in our tests, it missed measured formation enthalpies by 0.06 eV per atom and volumes by 1.7% on average. Its competing phases and elements may have used any of our builds. Put on one zero, their energies agreed within 0.13 meV per atom in nine of ten, but about one magnetic run in fifty ended in another state."}}, "run_times": {"relaxation_and_ground_state": ["The learned potential PET-MAD, first guess at the structure, which DFT may not use (7 atoms): 10 s on 4 vCPUs (AMD EPYC).", "r²SCAN+rVV10 single point, 2 runs (7 atoms, 32 k-points): 5 s and 11 s (spin-polarised) on 4 vCPUs (Intel Xeon).", "r²SCAN+rVV10 relaxation (7 atoms, 32 k-points, 6 steps): 24 s on 4 vCPUs (Intel Xeon).", "r²SCAN+rVV10 relaxation (7 atoms, 147 k-points, 4 steps): 16 s on 16 vCPUs (Intel Xeon).", "r²SCAN+rVV10 single point with band energies, 2 runs (7 atoms, 32 k-points): 12 s (bands at 13 k-points) and 23 s (bands at 51 k-points) on 4 vCPUs (Intel Xeon).", "r²SCAN+rVV10+SOC single point with band energies (7 atoms, 32 k-points, bands at 8 k-points): 11 s on 4 vCPUs (Intel Xeon).", "r²SCAN+rVV10+SOC single point with band energies (7 atoms, 32 k-points, with a search for the band edges over many further k-points): 15 s on 16 vCPUs (Intel Xeon).", "Together these used 15 vCPU-minutes."]}}